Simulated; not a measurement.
{"formula": "GdZrAu2Ga2", "space_group": "P-6m2", "property": "orbital make-up of the electronic states", "method": {"name": "r²SCAN, with Löwdin's projections of the states", "program": "our DFT code", "known_error": "In our tests on 61 crystals, our DFT code and VASP agreed within 0.05 eV on a centre and 1 point on a share nine times in ten, but another choice of orbitals often changes a share by 10 to 60% of itself, and typically moves a centre by 0.1 eV, or by 0.3 for an early metal's d and 0.7 for a metal's p."}, "notes": ["Our DFT code projects the states on free atoms' orbitals, made orthogonal by Löwdin's method, and our own script averages over energy, so counts and shares are approximate.", "A shell's centre is the mean energy of the middle 80% of its filled states, over all its element's atoms, and its marks are the means around their 10% and 90% points. Its count includes its share of the bonds, so a formally empty shell has one too.", "r²SCAN puts Gd's filled 4f states about 3 eV too high, and its empty ones too low.", "Energies are from the Fermi level, and states are counted down to −12 eV, or −17 for Gd 5d, Zr 4d, Ga 4s and Ga 4p. A shell may have gaps between its marks, so its centre is a mean and needn't be a level. Weight in a distant band can pull a mark far out, and the centre too.", "Densities of states are of both spins, and are converged to about 5%, except beside narrow peaks and in dips. Those at the Fermi level are averaged over about 0.1 eV, so beside a steep edge they take in its tail.", "The rest of the states lies in shells that aren't named, such as most elements' outer s, or in no orbital, as between the atoms. Most metals' empty p shells aren't projected on, so their neighbours' counts and shares take in part of that weight.", "The d shell of Gd is wide enough to take in part of the neighbours' states, so its weight in the filled states and at the Fermi level can be too high.", "These states are calculated without spin–orbit coupling, which would split Au 5d and Gd 4f.", "The remaining notes are on the crystal's structure and ground state.", "r²SCAN can choose the wrong magnetic order in a metal."], "structure": {"cell": {"a": 4.46, "c": 6.903}, "sites": [["Gd", "1a", 0, 0, 0], ["Zr", "1b", 0, 0, 0.5], ["Au", "2h", "1/3", "2/3", 0.2684], ["Ga", "2i", "2/3", "1/3", 0.2935]], "relaxed_in": "r²SCAN", "starting_structure": "a calculated one, made by putting other elements into a structure from the Materials Project or the Crystallography Open Database and relaxing it with the learned potential PET-OMat"}, "values": {"filled_shells": {"Gd 5d": {"electrons_per_atom": 2.1, "centre_eV": -2.57, "lower_mark_eV": -6.8, "upper_mark_eV": -0.3}, "Gd 4f": {"electrons_per_atom": 7.0, "centre_eV": -5.69, "lower_mark_eV": -5.8, "upper_mark_eV": -5.5}, "Zr 4d": {"electrons_per_atom": 3.1, "centre_eV": -2.49, "lower_mark_eV": -6.6, "upper_mark_eV": -0.4}, "Au 5d": {"electrons_per_atom": 9.5, "centre_eV": -5.37, "lower_mark_eV": -6.3, "upper_mark_eV": -4.0}, "Ga 4s": {"electrons_per_atom": 1.2, "centre_eV": -6.98, "lower_mark_eV": -9.2, "upper_mark_eV": -2.7}, "Ga 4p": {"electrons_per_atom": 2.5, "centre_eV": -3.0, "lower_mark_eV": -6.6, "upper_mark_eV": -0.9}}, "states_at_the_fermi_level_per_eV_per_atom": 0.42, "mean_states_per_eV_per_atom_in_ranges_from_the_fermi_level": {"−1.5 to 0 eV": 0.52, "−0.3 to 0 eV": 0.4, "0 to 0.3 eV": 0.42, "0 to 1.5 eV": 0.98}, "shares_at_the_fermi_level_percent": {"Zr 4d": 34, "Gd 5d": 34, "Ga 4p": 14, "Au 5d": 6, "Ga 4s": 1, "Gd 4f": 1, "the rest": 10}, "states_at_the_fermi_level_per_eV_per_atom_of_its_element": {"Gd 5d": 0.85, "Gd 4f": 0.02, "Zr 4d": 0.87, "Au 5d": 0.077, "Ga 4s": 0.014, "Ga 4p": 0.17}}, "ground_state": {"method": "r²SCAN", "program": "our DFT code", "energy_above_hull_meV_per_atom": 8, "magnetic_order": "ferromagnetic"}, "notes_on_the_results": {"notes": ["Within 1.5 eV of the Fermi level the density of states, per eV and atom and averaged over about 0.1 eV, is highest (4.55) at the upper end of that range. Within 1.5 eV of the Fermi level it is lowest (0.31) at −0.55 eV."]}, "run_times": {"this_property": ["Our DFT code, r²SCAN single point with density of states, 2 runs (6 atoms, 2,890-point k-mesh for the density of states, spin-polarised): 46 s (405 k-points) and 52 s (1,568 k-points) on 16 vCPUs (Intel Xeon)."]}}